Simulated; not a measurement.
{"formula": "LaMg", "space_group": "Pm-3m", "property": "surface energy and work function", "of": {"face": "(1 1 0)", "termination": "LaMg, with LaMg at 2.81 Å beneath it as cut"}, "method": {"name": "r²SCAN on a slab", "program": "dft", "known_error": "In our r²SCAN tests, work functions were 0.2 eV too low on average and up to 0.7 (37 faces of 16 crystals), and five elements' mean surface energies within 21% of measurement; compounds' are untested."}, "notes": ["The surface stress is rough: in our test on one face of a metal, it went from 0.8 to 1.9 N/m with the mesh and the thickness.", "The cut breaks 17.9 La–Mg (3.45 Å) and 8.9 La–La (3.98 Å) bonds per nm², for the two new faces together.", "The slab is bare and stoichiometric. A learned potential (PET-OMat) chose its cut and starting positions, from which r²SCAN relaxed it. A reconstruction may have been missed, and no other thickness was tried."], "structure": {"cell": {"a": 3.98}, "sites": [["La", "1a", 0, 0, 0], ["Mg", "1b", 0.5, 0.5, 0.5]], "relaxed_in": "r²SCAN", "starting_structure": "a measured one from the Crystallography Open Database", "slab": {"atoms": 12, "thickness_A": 16.9, "surface_cell": {"a": 3.98, "b": 5.63, "gamma": 90.0}}}, "values": {"surface_energy_J_per_m2": 0.83, "work_function_eV": 3.13, "tensile_surface_stress_averaged_over_directions_N_per_m": 0.6, "outer_atoms_move_out_from_slab_middle_A": {"Mg": -0.17, "La": 0.0}}, "ground_state": {"method": "r²SCAN", "program": "dft", "energy_above_hull_meV_per_atom": 0, "magnetic_order": "none"}, "run_times": {"this_property": ["The learned potential PET-OMat, first guess at the structure, which DFT may not use (2 atoms): 8 s on 4 vCPUs (Intel Xeon).", "The learned potential PET-OMat, screening and relaxations of candidate slabs, 3 runs (at most 112 atoms): from 19 s (1 face) to 36 s (8 faces) on 16 vCPUs (Intel Xeon), summing to 76 s.", "r²SCAN relaxation in a fixed cell, 4 runs (cell with vacuum): from 12 s (8 atoms, 100 k-points, 4 steps) to 65 s (28 atoms, 28 k-points, 5 steps) on 16 vCPUs (AMD EPYC), summing to 1.9 min.", "r²SCAN single point, 2 runs (cell with vacuum): 20 s (12 atoms, 140 k-points) and 68 s (28 atoms, 60 k-points) on 16 vCPUs (AMD EPYC).", "r²SCAN single point, 6 runs: from 10 s (2 atoms, 3,332 k-points) to 63 s (14 atoms, 100 k-points, cell with vacuum) on 4 vCPUs (AMD EPYC), summing to 3.0 min.", "Together these used 87 vCPU-minutes.", "These runs were for 4 cuts of its faces together."]}}